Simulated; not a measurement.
{"step": "Al(C2H5)F* → AlF* + C2H5*", "face": "RhAl(110)", "about": "Part of a network of reactions for the thermal atomic layer deposition of RhAl on itself. The slab was cut from the crystal at rev-vdW-DF2's lattice (a = 2.990 Å), and is 6.4 Å thick, with its lowest 50% of atoms held and Al and Rh outermost. In rev-vdW-DF2 it had the lowest surface energy of 8 endings of 5 low-index faces that aren't polar, each in its smallest cell, at chemical potentials midway between those of the film's equilibria with its two neighbouring solids. In rev-vdW-DF2's tests of this slab with Cl, CO and an adatom, a finer k-mesh than the energies' moved an energy of adsorption by up to 0.04 eV (2.3%), a wider cell (where the site was the same) by 0.009 eV (0.5%), and more held layers by 0.06 eV (3.7%), where the percentages are of those energies' mean size.", "method": "Plane-wave PAW DFT in our DFT code. rev-vdW-DF2 made the structures and vibrations, from starts that learned potentials proposed, and r²SCAN+rVV10, optB88-vdW and RPBE are single points on those structures. optB88-vdW is close kin to rev-vdW-DF2, so their agreement shows little, and RPBE has no dispersion, so it binds large fragments too weakly. A star marks what is adsorbed. Each fragment is alone in its cell on a clean face, where a film that grows is crowded and rough. Energies are electronic, with no zero-point energy unless they say so. The slab is Al32Rh32, with its lowest 32 atoms held, in a cell of 1.01 nm² by 25 Å, with a dipole correction. Its k-mesh is 2×2 shifted for structures and 3×3 for energies, which are extrapolated from a Gaussian smearing of 0.2 eV. Each energy had a search for lower electronic states. rev-vdW-DF2's also tested for a magnet, and the other methods have spin only where it found one. Wavenumbers are with the slab held still, so by the reduced mass the stretch of a bond to one of its atoms is too low, by up to about half where that atom is much the lighter. Reactants and products are each at their lowest found, and apart, from runs that aren't among those timed here. Atoms count as bonded within 1.22 times the sum of their covalent radii plus 0.1 Å, and hollows of different stacking aren't told apart.", "search": "The learned potential PET-MAD began 18 scans and 40 guesses with the bonds half made, and refined the lowest, which it also tried at 24 other places. Another learned potential climbed from 32 copies of the lowest tops. DFT tried 2 of the lowest paths, and a lower one may exist. Moves between sites and conformers are taken to be faster than the step. One calculator jumped between all these structures, which is the likely cause of any warning on its trajectory's energy.", "known_errors": ["Against 15 barriers of small molecules on Ru, Rh, Ir and NiAl, derived from measurements (three are those of functionals that match molecular beams, one of them RPBE), the mean absolute error was 0.41 eV (46% of the mean size) in rev-vdW-DF2, 0.50 (55%) in r²SCAN+rVV10, 0.35 (39%) in optB88-vdW and 0.16 (18%) in RPBE. On average rev-vdW-DF2 put the 7 from the gas 0.56 eV (77%) too low, the 5 splittings on the surface 0.29 eV (31%) too low and the 3 recombinations 0.28 eV (22%) too high. In rev-vdW-DF2, 29 differences between them of over 0.2 eV (0.87 on average) were 58% off, and 86% had the right sign. So rev-vdW-DF2 missed our pass mark (0.2 eV and 25%, with differences under 50% off and 85% right in sign). RPBE met it. Trends between faces are barely tested. No measured case had a halogen, a precursor or a large ligand, or was on Mo or a silicide.", "In all 26 whole reactions that were checked against tabulated enthalpies (of metal halides, carbonyls and RuO₄), all four methods put the way from the gaseous precursor to the film too far uphill, by a mean 1.6 to 1.9 eV a molecule (47% to 57% of the mean size). Their spread doesn't show this error, and how it's shared among the steps is unknown.", "A random 162 steps were searched again on PET-MAD alone, about three times as hard and from another seed. In rev-vdW-DF2 its top was over 0.1 eV lower (about 14% of a typical barrier) in 24, and that much higher in 11. Only 10 of the lower ones were converged saddles that lead to the products, and those were at most 0.5 eV lower.", "As a test of the program alone, VASP made r²SCAN+rVV10 single points on the same structures for 1099 steps of smaller fragments without spin. Its barriers differed from our DFT code's by a mean 0.004 eV (0.6% of their mean size), and by at most 0.03."], "outcome": "The top is a saddle that was converged on DFT's forces, with a negative curvature along its mode. DFT relaxations from its two sides gave the structures before and after it. Those could stop at 0.05 eV/Å, so either may be a shelf and no true minimum.", "top_above_the_reactants_eV": {"rev-vdW-DF2": 0.62, "r²SCAN+rVV10": 0.56, "optB88-vdW": 0.69, "RPBE": 0.83, "range": "0.27 eV, 40% of their mean size (0.13 eV without RPBE)"}, "reaction_energy_eV": {"rev-vdW-DF2": 0.19, "r²SCAN+rVV10": 0.21, "optB88-vdW": 0.28, "RPBE": 0.28, "range": "0.09 eV, 38% of their mean size (0.09 eV without RPBE)", "signs": "agree"}, "rates": {"about": "By transition-state theory, at kT/h over the highest in free energy of the top and the two sides, with no tunnelling, diffusion or count of equivalent paths. Where two fragments meet, a constant is per site, and is to be multiplied by both coverages. The adsorbate's atoms vibrate harmonically on a rigid slab, with imaginary modes and those under 50 cm⁻¹ raised to that, which understates the entropy of what is loosely bound.", "°C": [200, 300, 400], "forward": {"rev-vdW-DF2_zero_point_change_to_the_top_eV": -0.05, "rev-vdW-DF2_prefactor_over_the_top_at_300_°C_per_s": "2.6e+12", "log10_rate_constant_per_s": {"rev-vdW-DF2": [6.3, 7.4, 8.2], "r²SCAN+rVV10": [7.0, 7.9, 8.6], "optB88-vdW": [5.6, 6.8, 7.7], "RPBE": [4.1, 5.6, 6.6], "range": [2.9, 2.3, 2.0], "range_without_RPBE": [1.4, 1.1, 0.9]}}, "backward": {"rev-vdW-DF2_zero_point_change_to_the_top_eV": -0.04, "rev-vdW-DF2_prefactor_over_the_top_at_300_°C_per_s": "9.1e+11", "log10_rate_constant_per_s": {"rev-vdW-DF2": [7.8, 8.6, 9.1], "r²SCAN+rVV10": [8.7, 9.3, 9.7], "optB88-vdW": [8.1, 8.7, 9.2], "RPBE": [6.6, 7.5, 8.2], "range": [2.1, 1.8, 1.5], "range_without_RPBE": [0.9, 0.7, 0.6]}}}, "in_rev-vdW-DF2": {"apart": {"Al(C2H5)F*": "Al to 2 Al and 2 Rh; F to 1 Al", "AlF*": "Al to 2 Al and 2 Rh", "C2H5*": "C to 1 Rh"}, "along_the_path": {"before": {"eV_against_the_top_on_the_structures_mesh": -0.59, "parting_Al1–C2_Å": 1.96, "bonded": "Al to 2 Al and 2 Rh; F to 1 Al"}, "top": {"eV_against_the_top_on_the_structures_mesh": 0.0, "parting_Al1–C2_Å": 2.56, "bonded": "Al to 2 Al and 2 Rh; C to 1 Al"}, "after": {"eV_against_the_top_on_the_structures_mesh": -0.21, "parting_Al1–C2_Å": 3.35, "bonded": "Al to 2 Al and 2 Rh; C to 1 Al and 1 Rh"}}, "at_the_top": {"bonds_to_the_slab_Å": {"Al1–Rh(s)": [2.46, 2.47], "Al1–Al(s)": [2.63, 3.01], "C2–Al(s)": [2.13]}, "own_bonds_Å": {"C2–H3": 1.12, "C2–H4": 1.11, "C2–C5": 1.53, "C5–H6": 1.11, "C5–H7": 1.1, "C5–H8": 1.1, "Al1–F9": 1.67}, "bader_charge_e": 0.33, "bader_charges_e": {"Al1": 1.91, "C2": -0.69, "H3": -0.01, "H4": -0.01, "C5": 0.02, "H6": -0.02, "H7": -0.01, "H8": 0.01, "F9": -0.88}, "work_function_eV": {"clean": 5.05, "with_it": 5.16}, "d_band_centre_of_the_bonded_atoms_when_clean_eV": -1.61, "largest_move_of_a_slab_atom_Å": 0.14, "wavenumbers_cm-1": "149i 72 77 85 102 165 195 205 222 253 359 515 810 838 923 980 1145 1171 1352 1362 1397 1430 2678 2823 2863 2941 2977", "structure_Å": "Al1 0.00 0.00 1.82; C2 2.19 -1.28 2.16; H3 3.30 -1.17 2.00; H4 2.02 -0.42 2.85; C5 1.90 -2.61 2.86; H6 2.25 -3.46 2.25; H7 0.82 -2.76 3.02; H8 2.40 -2.68 3.84; F9 -0.29 0.13 3.45; Al(s) -1.95 1.35 -0.03; Al(s) 1.60 -1.19 0.11; Rh(s) -1.04 -1.10 -0.13; Rh(s) 0.65 1.32 -0.15"}}, "run_times": ["a search for a fragment's poses with the learned potential PET-MAD (73 atoms): 367 s on 16 vCPUs (AMD EPYC).", "a search for a step's saddles with the learned potential PET-MAD (73 atoms): 819 s on 16 vCPUs (AMD EPYC).", "rev-vdW-DF2 search for a saddle and its ends in our DFT code, with the learned potential PET-MAD choosing the steps (73 atoms): 598 s on 16 vCPUs (AMD EPYC).", "rev-vdW-DF2 relaxation of a slab in our DFT code (64 atoms): 21 s on 16 vCPUs (AMD EPYC).", "rev-vdW-DF2 single point on a slab in our DFT code, with a search for lower electronic states, 3 runs (64 to 73 atoms): 12 to 443 s each on 16 vCPUs (AMD EPYC, Intel Xeon).", "r²SCAN+rVV10 single point on a slab in our DFT code, with a search for lower electronic states, 2 runs (64 to 73 atoms): 72 to 102 s each on 16 vCPUs (AMD EPYC).", "optB88-vdW single point on a slab in our DFT code, with a search for lower electronic states, 2 runs (64 to 73 atoms): 21 to 34 s each on 16 vCPUs (AMD EPYC).", "RPBE single point on a slab in our DFT code, with a search for lower electronic states, 2 runs (64 to 73 atoms): 18 to 76 s each on 16 vCPUs (AMD EPYC, Intel Xeon).", "searches for saddles and their ends with a learned potential, and not DFT (73 atoms): 7 s on one shared H100.", "rev-vdW-DF2 force constants of an adsorbate by finite differences in our DFT code, 2 runs (73 atoms): 294 to 357 s each on 16 vCPUs (AMD EPYC, Intel Xeon)."]}